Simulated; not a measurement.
{"formula": "Co2N", "space_group": "P-31m", "property": "Bader charges", "method": {"name": "r²SCAN, with Bader's analysis of the density", "program": "our DFT code", "known_error": "In our tests on over 100 crystals, our DFT code's and VASP's mean charges of an element differed by 0.01 e in the median, and by about 0.3 e at most, in perchlorates, where our DFT code's match a calculation with all the electrons."}, "notes": ["A Bader charge is not an oxidation state: in a salt it's usually smaller, and in an alloy it also counts how the atoms share the space.", "Our own script averages the atoms' charges, and gives any maximum of the density on a bond between two like atoms of a non-metal or metalloid to those atoms.", "Electrons between the atoms, as in an electride, count as an atom's unless the density has a maximum there.", "The remaining notes are on the crystal's structure and ground state.", "r²SCAN can give a metal moments that are too large, or that the real one lacks, and can choose the wrong order.", "r²SCAN puts the magnetic metals Cr, Fe and Co too low in energy beside many of their compounds, so this crystal's energy above the hull may be too high."], "caution": "The crystal's structure or ground state is in some doubt; see the notes after the results.", "values": {"mean_charges_e": {"Co": 0.62, "N": -1.24}, "mean_basin_volumes_Å3": {"Co": 9.6, "N": 7.8}}, "structure": {"cell": {"a": 4.651, "c": 4.342}, "sites": [["Co", "6k", 0.3332, 0, 0.2448], ["N", "1a", 0, 0, 0], ["N", "2d", "1/3", "2/3", 0.5]], "relaxed_in": "r²SCAN", "starting_structure": "a calculated one from the Open Quantum Materials Database"}, "ground_state": {"method": "r²SCAN", "program": "our DFT code", "energy_above_hull_meV_per_atom": 208, "magnetic_order": "antiferromagnetic"}, "notes_on_the_results": {"notes": ["The remaining notes are on the crystal's structure and ground state.", "Another structure of this formula, a measured one (COD 1528414) in space group Pnnm, lies 11 meV per atom below the crystal."]}, "run_times": {"this_property": ["Our DFT code, r²SCAN single point with Bader charges (18 atoms, 600 k-points, spin-polarised): 42 s on 16 vCPUs (AMD EPYC)."]}}